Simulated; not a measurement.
{"formula": "FeCoIrAl", "space_group": "F-43m", "property": "magnetic ground state among collinear orders", "method": {"name": "r²SCAN", "program": "dft", "known_error": "On metals of V to Ni other than oxides and halides in our tests, it told rightly whether a magnet has a net moment or is an antiferromagnet in 82 of 96, made strong magnets' net moments 14% too large on average, and gave moments to 13 of 22 that have no magnetic order. Its competing phases and elements may have used any of our builds. Put on one zero, their energies agreed within 0.13 meV per atom in nine of ten, but about one magnetic run in fifty ended in another state."}, "notes": ["The moments are spins alone, and a site's is that within a sphere whose radius is about 0.4 of its atom's shortest bond.", "The values with spin–orbit coupling rest on a further run, with no atom moved and the spins started along c. All the others leave it out.", "The polarisation is averaged over about 0.1 eV.", "r²SCAN puts the magnetic metals Cr, Fe and Co too low in energy beside many of their compounds, so one that has been made can seem unstable, most of all where that element is among its competing phases.", "r²SCAN can give a metal moments that are too large, or that the real one lacks, and can choose the wrong order."], "caution": "Some of these results are doubtful; see the notes after them.", "values": {"magnetic_order": "ferromagnetic", "kind_of_order_is_decided_in_this_method": true, "net_moment_μB_per_formula_unit": 5.0, "magnetisation_T": 1.15, "site_moments_μB": {"Fe": 3.22, "Co": 1.63, "Ir": 0.44, "Al": -0.04}, "spin_polarisation_at_fermi_level_percent": 100, "whole_band_gap_of_the_insulating_spin_eV": 0.53, "with_spin_orbit": {"sizes_of_spin_moments_μB": {"Fe": 3.21, "Co": 1.63, "Ir": 0.43}, "net_spin_moment_μB_per_formula_unit": 4.99}, "without_it_on_the_same_k_points": {"sizes_of_spin_moments_μB": {"Fe": 3.22, "Co": 1.63, "Ir": 0.44}, "net_spin_moment_μB_per_formula_unit": 5.0}, "list_of_orders": [{"order": "parallel spins", "energy_meV_per_magnetic_atom": 0}, {"order": "spins opposed in 1/4 of the Co–Fe pairs at 2.54 Å, none of the Co–Co pairs at 4.16 Å and 1/4 of the Co–Fe pairs at 4.87 Å", "energy_meV_per_magnetic_atom": 180}, {"order": "spins opposed in 1/4 of the Co–Fe pairs at 2.54 Å, half of the Co–Co pairs at 4.16 Å and 7/12 of the Co–Fe pairs at 4.87 Å", "energy_meV_per_magnetic_atom": 191}]}, "structure": {"cell": {"a": 5.876}, "sites": [["Fe", "4a", 0, 0, 0], ["Co", "4c", 0.25, 0.25, 0.25], ["Ir", "4d", 0.75, 0.75, 0.75], ["Al", "4b", 0.5, 0.5, 0.5]], "relaxed_in": "r²SCAN", "starting_structure": "a calculated one from the Open Quantum Materials Database"}, "ground_state": {"method": "r²SCAN", "program": "dft", "energy_above_hull_meV_per_atom": 71}, "notes_on_the_results": {"notes": ["By their coarse meshes of k-points, the list's energies can be several meV off.", "This is the lowest state found from 11 collinear starts. The list's distances and energies, per Fe or Co atom, are from rougher runs with fewer k-points, on the structure relaxed from parallel spins. With the two compared states relaxed and with the full k-points, the best other state of short period (spins opposed in 1/4 of the Co–Fe pairs at 2.54 Å, half of Co–Co at 4.16 Å and 3/4 of Co–Fe at 4.87 Å) lies 224 meV per Fe or Co atom higher. An order that turns over less often, as with two layers up and two down, or unevenly, as with one spin in four, lies closer to parallel spins, at +180 meV per Fe or Co atom in the rougher runs, but isn't counted as the best other state. At least one more order whose period is longer than the shortest in its direction lies closer too, and isn't counted either. The list leaves out further states, from +228 up.", "It is a half-metal, with its gap in the minority spin."]}}